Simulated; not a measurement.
{"reaction": "[Zn(NiPr2)2]2 → 2 Zn(NiPr2)2", "what": "Splitting the dimer of bis(diisopropylamido)zinc, in the gas", "ligands": {"NiPr2": "diisopropylamido"}, "about": "Each species is calculated as one uncharged molecule in vacuum, in its lowest form found, whatever its form in a real solid, liquid or vapour. Molecules are chosen to fill series, and some have never been made.", "series": ["Splitting the dimer of ZnZ2, in the gas"], "method": {"program": "The DFT code, in Gaussian basis sets, with all electrons and scalar relativity (X2C).", "structures": "Shapes, conformers and spins were searched with the learned potential OrbMol-v2. The lowest few of each spin were then relaxed in PBE0-D3(BJ), which also gave the harmonic vibrations. That used x2c-TZVPPall on C and H, and the energies' basis on other atoms.", "energies": "Single points on those structures, each with a search for lower electronic states, in x2c-TZVPPall (quadruple zeta from K on) with added diffuse functions, and with no counterpoise correction. Open shells are unrestricted, and so is a singlet where that lowers it. Each species has the spin that is lowest in ωB97M-V, which is the main method. ωB97M(2) is a double hybrid.", "thermal_terms": "An ideal gas at 1 bar, of rigid rotors with PBE0-D3(BJ)'s unscaled harmonic vibrations. The entropy of modes under about 100 cm⁻¹ is damped by Grimme's formula. Only one conformer counts, so entropies and free energies of floppy molecules are rough. All the methods share these terms, and the spin–orbit shift.", "charges_and_bond_orders": "Intrinsic charges and spin populations come from the DFT code's own form of intrinsic atomic orbitals, and bond orders are Wiberg–Mayer indices in similar orbitals.", "spin_orbit_coupling": "Only degenerate radicals' first-order lowering is counted, from their PBE0 orbitals, or for a free atom from the DFT code's built-in PBE atom."}, "check_against_measurements": "This reaction counts as unchecked, as the check had too few cases like it. On 20 measured enthalpies of splitting dimers (halides of Li, Na, K, Al, Ga, In, Sn and Fe, and Al2Me6), ωB97M-V is off by a mean of 5 kJ/mol (3.1%), and passes the marks that were set beforehand.", "check_of_the_search": "Of 139 random reactions that were searched again, with 2.5 times the effort and other random starts, 0 of 263 species and 2 of 32 saddles came out over 4 kJ/mol lower. The largest fall in a barrier was 41 kJ/mol (13%). The reaction enthalpies moved by a mean of 0.1 kJ/mol (0.04%). That leaves out 1 whose repeat hadn't ended.", "products_less_reactants": {"enthalpy_at_298_K_kJ_per_mol": {"ωB97M-V": 91.7, "PBE0-D3(BJ)": 81.6, "r²SCAN-D4": 67.4, "ωB97M(2)": 83.6}, "agreement": "The 4 values agree on its sign. They span 24 kJ/mol, or 26% of ωB97M-V's.", "its_parts_kJ_per_mol": {"ωB97M-V electronic energy": 103.4, "spin–orbit shift": 0.0, "PBE0-D3(BJ) zero-point energy": -14.9, "heating to 298 K": 3.2}, "PBE0-D3(BJ)_entropy_at_298_K_J_per_mol_K": 250, "ωB97M-V_Gibbs_energy_at_1_bar_kJ_per_mol": {"298 K": 17, "500 K": -31, "700 K": -76}, "D3(BJ)_dispersion's_part_of_PBE0's_value_kJ_per_mol": 87.2}, "ceilings_on_the_rate": {"method": "A rough ceiling, as no path was searched: the equilibrium constant, times the rate at which the two products would rejoin if every collision of hard spheres 5 Å across did so, and at most kT/h. A barrier to rejoining, a change of spin or the need to line up makes the real rate lower, perhaps by powers of ten. It's the forward rate alone, in the high-pressure limit, so a small molecule at a reactor's pressure can be far slower, and a surface far faster. The rates aren't checked against measurements, and an error of 10 kJ/mol changes one 8-fold at 300 °C. The methods share their entropies, whose error can be tenfold too, and isn't in the spread.", "200 °C": {"log10_of_the_rate_per_s": {"ωB97M-V": 11.9, "PBE0-D3(BJ)": 13.0, "r²SCAN-D4": 13.0, "ωB97M(2)": 12.8}, "spread_across_methods_in_powers_of_ten": 1.1, "at the cap that kT/h sets": ["PBE0-D3(BJ)", "r²SCAN-D4"], "in_ωB97M-V": {"set_by": "the products' parting", "ΔH_kJ_per_mol": 89, "log10_of_the_prefactor_of_exp(−ΔH/RT)_per_s": 21.8}}, "300 °C": "In every method it's at the cap that kT/h sets, 10^13.1 per s, so the energies don't limit it.", "400 °C": "In every method it's at the cap that kT/h sets, 10^13.1 per s, so the energies don't limit it."}, "species": [{"species": "[Zn(NiPr2)2]2", "name": "bis(diisopropylamido)zinc dimer", "formula": "C24H56N4Zn2", "spin": "singlet", "starts_relaxed": {"by the learned potential": 88, "by DFT, until clearly higher": 2}, "in_PBE0-D3(BJ)": {"bonds_to_the_centre": [{"ligand": "NiPr2", "count": 1, "binds": "bridging", "distances_Å": {"Zn–N": [2.044, 2.067]}, "sum_of_those_bonds'_orders": 0.57, "ligand's_intrinsic_charge_e": -0.68}, {"ligand": "NiPr2", "count": 1, "distances_Å": {"Zn–N": 1.877}, "bond_order": 0.46, "relaxed_force_constant_N_per_m": 247, "ligand's_intrinsic_charge_e": -0.68}, {"ligand": "NiPr2", "count": 1, "binds": "bridging", "distances_Å": {"Zn–N": [2.021, 2.09]}, "sum_of_those_bonds'_orders": 0.59, "ligand's_intrinsic_charge_e": -0.66}, {"ligand": "NiPr2", "count": 1, "distances_Å": {"Zn–N": 1.852}, "bond_order": 0.5, "relaxed_force_constant_N_per_m": 279, "ligand's_intrinsic_charge_e": -0.69}], "angles_degrees": {"N–Zn–N": [92, 128, 139]}, "distance_between_the_centres_Å": 2.823, "bond_order_between_the_centres": 0.0, "centre's_charge_e": {"intrinsic": 1.34, "Bader": 1.12}, "dipole_moment_D": 0.37, "highest_filled_level_eV": -5.0, "orbital_gap_eV": 4.75, "zero_point_energy_kJ_per_mol": 2050.7, "entropy_at_298_K_J_per_mol_K": 982, "strongest_harmonic_infrared_bands_[cm⁻¹,km/mol]": [[1228, 194], [3109, 138], [3116, 218], [3125, 335], [3134, 138]], "atoms_Å": "Zn 0.000 0.000 0.000; C -2.650 -2.027 1.176; C -1.339 -2.699 0.815; C -0.551 -2.967 2.093; N -0.628 -1.933 -0.222; C 0.515 -2.653 -0.838; C 0.169 -4.045 -1.348; C 1.808 -2.697 -0.018; H -3.278 -1.868 0.296; H -3.214 -2.652 1.870; H -2.486 -1.063 1.661; H -1.600 -3.677 0.392; H -0.169 -2.039 2.518; H -1.202 -3.433 2.836; H 0.292 -3.635 1.934; H 0.758 -2.068 -1.729; H -0.002 -4.750 -0.532; H -0.719 -4.027 -1.982; H 1.000 -4.434 -1.941; H 1.972 -1.765 0.527; H 2.657 -2.851 -0.688; H 1.818 -3.514 0.703; C 1.898 0.025 3.249; C 1.040 1.064 2.525; C -0.411 0.962 2.958; N 1.161 1.000 1.084; C 2.364 1.645 0.601; C 2.814 1.080 -0.732; C 2.224 3.164 0.494; H 2.942 0.098 2.938; H 1.556 -0.985 3.016; H 1.863 0.158 4.334; H 1.392 2.053 2.859; H -0.998 1.780 2.536; H -0.509 0.990 4.046; H -0.849 0.016 2.624; H 3.180 1.448 1.314; H 3.740 1.550 -1.070; H 2.983 0.003 -0.668; H 2.061 1.274 -1.500; H 3.185 3.641 0.282; H 1.529 3.424 -0.308; H 1.837 3.590 1.422; Zn -1.852 -1.237 -1.735; C 0.571 -0.083 -3.371; C -0.281 1.056 -2.848; C -1.108 1.624 -3.997; N -1.074 0.627 -1.680; C -2.042 1.668 -1.277; C -2.929 1.175 -0.153; C -1.378 2.976 -0.867; H 1.275 -0.443 -2.621; H 1.157 0.243 -4.231; H -0.052 -0.923 -3.697; H 0.406 1.854 -2.532; H -1.863 0.911 -4.331; H -0.452 1.837 -4.843; H -1.611 2.554 -3.736; H -2.705 1.878 -2.124; H -2.352 0.963 0.751; H -3.480 0.274 -0.436; H -3.664 1.937 0.109; H -0.793 3.416 -1.675; H -2.137 3.705 -0.577; H -0.710 2.812 -0.018; C -4.546 -0.362 -3.451; C -3.950 -1.740 -3.703; C -3.128 -1.749 -4.991; N -3.196 -2.211 -2.558; C -3.536 -3.542 -2.088; C -3.332 -4.639 -3.133; C -4.950 -3.628 -1.508; H -5.208 -0.388 -2.583; H -3.755 0.363 -3.244; H -5.111 0.001 -4.313; H -4.795 -2.420 -3.865; H -2.759 -2.753 -5.204; H -3.711 -1.404 -5.849; H -2.258 -1.096 -4.889; H -2.851 -3.764 -1.265; H -3.517 -5.627 -2.702; H -2.313 -4.618 -3.523; H -4.016 -4.517 -3.976; H -5.140 -4.618 -1.084; H -5.708 -3.451 -2.274; H -5.088 -2.884 -0.722"}}, {"species": "Zn(NiPr2)2", "name": "bis(diisopropylamido)zinc", "formula": "C12H28N2Zn", "spin": "singlet", "starts_relaxed": {"by the learned potential": 48, "by DFT, until clearly higher": 2}, "in_PBE0-D3(BJ)": {"bonds_to_the_centre": [{"ligand": "NiPr2", "count": 2, "distances_Å": {"Zn–N": 1.804}, "bond_order": 0.53, "relaxed_force_constant_N_per_m": 340, "ligand's_intrinsic_charge_e": -0.66}], "angles_degrees": {"N–Zn–N": [180]}, "centre's_charge_e": {"intrinsic": 1.33, "Bader": 1.06}, "dipole_moment_D": 0.0, "highest_filled_level_eV": -5.57, "orbital_gap_eV": 5.34, "zero_point_energy_kJ_per_mol": 1017.9, "entropy_at_298_K_J_per_mol_K": 616, "strongest_harmonic_infrared_bands_[cm⁻¹,km/mol]": [[1220, 176], [1246, 126], [3017, 119], [3109, 167], [3124, 270]], "atoms_Å": "Zn 0.000 0.000 0.000; C 2.849 1.762 1.703; C 2.691 0.620 0.702; C 2.657 1.166 -0.714; N 1.513 -0.180 0.965; C 1.624 -1.131 2.049; C 0.248 -1.511 2.566; C 2.398 -2.383 1.644; H 2.840 1.393 2.730; H 3.788 2.300 1.550; H 2.023 2.469 1.593; H 3.583 -0.020 0.781; H 2.611 0.356 -1.445; H 3.537 1.775 -0.927; H 1.779 1.809 -0.857; H 2.165 -0.660 2.884; H -0.293 -0.631 2.923; H -0.345 -1.980 1.771; H 0.314 -2.231 3.383; H 2.554 -3.050 2.495; H 1.845 -2.927 0.874; H 3.377 -2.129 1.236; C -3.723 0.498 0.090; C -2.535 1.144 -0.620; C -1.952 2.252 0.238; N -1.513 0.180 -0.966; C -1.778 -0.633 -2.133; C -0.955 -1.907 -2.093; C -1.518 0.122 -3.435; H -4.526 1.219 0.263; H -3.404 0.096 1.055; H -4.134 -0.326 -0.496; H -2.912 1.612 -1.542; H -2.712 2.985 0.512; H -1.145 2.769 -0.286; H -1.550 1.842 1.173; H -2.838 -0.932 -2.127; H -1.140 -2.530 -2.970; H -1.182 -2.492 -1.199; H 0.117 -1.672 -2.087; H -0.454 0.360 -3.519; H -2.074 1.060 -3.467; H -1.811 -0.470 -4.306"}}], "notes_on_the_results": {"remarks": ["The dimer is bridged by 2 NiPr2."]}, "run_times": ["search over shapes, conformers and spins, with the learned potential OrbMol-v2, 2 runs (43 to 86 atoms): 587 to 2,392 s each on 4 vCPUs (AMD EPYC, Intel Xeon).", "PBE0-D3(BJ) relaxations and vibrations, in the DFT code (86 atoms): 163 s on one H200.", "single points in four functionals, with PBE0's charges and bond orders, in the DFT code (86 atoms): 94 s on one H200.", "PBE0-D3(BJ) relaxations and vibrations, in the DFT code (43 atoms): 1,058 s on 16 vCPUs (AMD EPYC).", "single points in four functionals, with PBE0's charges and bond orders, in the DFT code (43 atoms): 369 s on 16 vCPUs (AMD EPYC)."]}